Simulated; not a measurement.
{"formula": "Cs4Y3ScSe8", "space_group": "R-3m", "property": "spin–orbit splittings at the band edges", "method": {"name": "r²SCAN with spin–orbit coupling", "program": "dft", "known_error": "In our tests on 11 semiconductors with no atom heavier than tellurium, r²SCAN's split-off energies were typically 5% under the measured ones (in Carrier and Wei, arXiv:cond-mat/0403409), while its gaps are usually too narrow, and its spin splittings have had only one test against measurement (Sakano et al., arXiv:1205.3005)."}, "notes": ["The bands, and so the gap, were made self-consistent with spin–orbit coupling, with no atom moved.", "The crystal has an inversion, which with time reversal keeps every level twofold, so no band's spins are split.", "The remaining notes are on the crystal's structure and ground state.", "The gap in r²SCAN+rVV10 is typically 20 to 30% too narrow, by our tests."], "values": {"r²SCAN_gap_without_the_coupling_eV": 1.99, "r²SCAN_gap_with_the_coupling_eV": 1.85, "valence_top_at": "Γ", "conduction_bottom_at": "Γ", "valence_split_off_energy_eV": 0.41, "valence_spin_splitting_meV": 0, "valence_spin_splitting_coefficient_α_eV_Å": 0, "conduction_spin_splitting_meV": 0, "conduction_spin_splitting_coefficient_α_eV_Å": 0}, "structure": {"cell": {"a": 8.33, "c": 24.895}, "sites": [["Cs", "3a", 0, 0, 0], ["Cs", "9e", 0.5, 0, 0], ["Y", "9d", 0.5, 0, 0.5], ["Sc", "3b", 0, 0, 0.5], ["Se", "6c", 0, 0, 0.2295], ["Se", "18h", 0.1613, 0.8387, 0.5612]], "relaxed_in": "r²SCAN+rVV10", "starting_structure": "a calculated one from the Alexandria database"}, "ground_state": {"method": "r²SCAN+rVV10", "program": "dft", "energy_above_hull_meV_per_atom": 8, "magnetic_order": "none"}, "notes_on_the_results": {"notes": ["Without the coupling, the valence edge at Γ has three levels within 212 meV. With it, the second pair of levels there lies 118 meV lower than the first, and the third 511 meV lower. That fits one threefold level which the crystal field has split, with a split-off energy of 412 meV, though the levels' orbitals weren't examined.", "Without the coupling, the conduction edge at Γ has three levels within 35 meV. With it, the second pair of levels there lies 34 meV higher than the first, and the third 36 meV higher. The closest fit to one threefold level has a split-off energy of 2.8 meV. That doesn't count as a value, since unrelated levels can fit so small an energy by chance."]}, "run_times": {"this_property": ["r²SCAN single point, 2 runs (16 atoms): 11 s (25 k-points) and 22 s (108 k-points) on 4 vCPUs (Intel Xeon).", "r²SCAN single point with band energies (16 atoms, 25 k-points, bands at 28 k-points): 22 s on 16 vCPUs (Intel Xeon).", "r²SCAN single point with band energies (16 atoms, 25 k-points, bands at 3 k-points): 18 s on 4 vCPUs (Intel Xeon).", "r²SCAN+SOC single point with band energies (16 atoms, 25 k-points, with a search for the band edges over many further k-points): 23 s on 16 vCPUs (Intel Xeon).", "Together these used 15 vCPU-minutes."]}}